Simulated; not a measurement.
{"formula": "Ca2FeMoO6", "space_group": "C2/m", "property": "refractive index and optical absorption", "method": {"name": "r²SCAN+U by independent particles, moved to HSE06's gap, without excitons, local fields, phonons or spin–orbit coupling", "program": "dft", "known_error": "We have no test on magnets, and in our tests on 54 other crystals with direct gaps over 1.2 eV, it missed the refractive index measured below the gap by 3% on average."}, "notes": ["In a magnet one shift for all transitions is crude, and those within an ion's own shell, which colour many such crystals, are missing.", "The onsets share the error of HSE06's gap. In our tests on 44 magnetic insulators of 3d metals, HSE06 missed the measured gap, mostly an edge of absorption, by 0.7 eV on average, and was usually too wide.", "The remaining notes are on the crystal's structure and ground state.", "In our tests on oxides, the gap in r²SCAN with a U missed measured ones by 0.5 eV on average, and was about as often too wide as too narrow.", "r²SCAN+U can choose the wrong magnetic order, or give one to a crystal that really has none."], "caution": "Some of these results are doubtful; see the notes after them.", "values": {"refractive_index_at_long_wavelengths": 2.61, "electronic_permittivity": 6.79, "refractive_index_at_589_nm": 1.98, "refractive_index_at_589_nm_by_polarisation": {"along c": 1.52, "along b": 1.72, "perpendicular to the bc plane": 2.54}, "birefringence_at_long_wavelengths": 0.381, "birefringence_at_589_nm": 1.028, "abbe_number": null, "onset_of_direct_absorption_at_1_per_μm_eV": 1.18, "onset_above_band_gap_eV": 0.18, "onset_of_direct_absorption_at_10_per_μm_eV": 1.5, "direct_absorption_at_589_nm_per_μm": 0.67, "efficiency_of_an_ideal_solar_cell_0.5_μm_thick_by_direct_absorption_percent": 23.0}, "structure": {"cell": {"a": 9.428, "b": 5.53, "c": 5.549, "beta": 125.66}, "sites": [["Ca", "4i", 0.2503, 0, 0.7317], ["Fe", "2a", 0, 0, 0], ["Mo", "2d", 0, 0.5, 0.5], ["O", "4i", 0.2596, 0, 0.1582], ["O", "8j", 0.056, 0.2589, 0.3207]], "relaxed_in": "r²SCAN+U (U = 2.5 eV on Fe and 2.7 eV on Mo)", "starting_structure": "a calculated one from the Alexandria database"}, "ground_state": {"method": "r²SCAN+U", "program": "dft", "energy_above_hull_meV_per_atom": 42, "magnetic_order": "antiferromagnetic"}, "notes_on_the_results": {"notes": ["Every transition is moved up by 0.30 eV, which makes the least direct gap 1.16 eV, as in HSE06. The band gap in HSE06 is 0.99 eV, and without phonons nothing is absorbed between the two.", "The transition across r²SCAN+U's least direct gap is forbidden or nearly so: its Kane energy 2|p|²/m is under 0.01 eV. The first transition at that point whose mean Kane energy is 1 eV or more lies 2.69 eV higher.", "Some polarisation reaches 1 per μm at 1.16 eV, and at 1.53 eV all of them do, a spread of 0.37 eV. The first polarisation lies along b and the last nearly perpendicular to the bc plane, 90° apart.", "Up to 8 eV, the mean ε₂, smoothed by 0.1 eV, has peaks of 6.7 at 1.7 eV, 3.5 at 2.9 eV, 7.4 at 4.3 eV and 3.2 at 6.7 eV.", "Light of 589 nm lies above the direct gap, so the index there is the real part of a complex one, which we haven't tested and which can change fast with the wavelength. The mean index rises by 1.2960 from 656 to 486 nm, for an Abbe number of 0.8, which doesn't count, since the crystal absorbs at or near those wavelengths.", "Sunlight (AM1.5G) offers 48.5 mA/cm² above the band gap of 0.99 eV, of which a film 500 nm thick on a mirror, with no reflection at its front, absorbs 35.9 by direct transitions. With only the radiative loss of a perfect absorber with that gap, a film's efficiency would be 23.0%.", "The remaining notes are on the crystal's structure and ground state.", "Another structure of this formula, a measured one (COD 4002219) in space group P2_1/c, lies 37 meV per atom below the crystal."]}, "run_times": {"this_property": ["HSE06 single point with band energies, 2 runs (20 atoms, 32 k-points, bands at 1 k-point, spin-polarised): 52 to 60 s each on 16 vCPUs (AMD EPYC).", "PBEsol+U single point, 2 runs (20 atoms, 15 k-points, spin-polarised): 8 to 11 s each on 4 vCPUs (Intel Xeon).", "PBEsol+U search for the lowest filling of the orbitals (20 atoms, 15 k-points, spin-polarised, light settings): 45 s on 4 vCPUs (Intel Xeon).", "r²SCAN+U single point with independent-particle optics (20 atoms, 192 k-points, 180 bands, k·p interpolation between the k-points, spin-polarised): 3.8 min on 16 vCPUs (Intel Xeon).", "r²SCAN+U single point with independent-particle optics (20 atoms, 192 k-points, 1 k-point for the optics, 66 empty bands, spin-polarised): 39 s on 16 vCPUs (AMD EPYC).", "Together these used 1.8 vCPU-hours."]}}